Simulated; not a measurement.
{"step": "Si2Cl6* → 2 SiCl3*", "covered_by": "Si*, 3 in the cell, or 2.6 a nm²", "face": "NiSi(111)", "about": "Part of a network of reactions for the thermal atomic layer deposition of NiSi on itself. The slab was cut from the crystal at rev-vdW-DF2's lattice (a = 5.156, b = 3.364, c = 5.600 Å), and is 8.2 Å thick, with its lowest 57% of atoms held and Ni and Si outermost. In rev-vdW-DF2 it had the lowest surface energy, by only 1 to 3%, of 39 endings of 9 low-index faces that aren't polar, each in its smallest cell, at chemical potentials midway between those of the film's equilibria with its two neighbouring solids. In rev-vdW-DF2's tests of this slab with Cl, CO and an adatom, a finer k-mesh than the energies' moved an energy of adsorption by up to 0.01 eV (0.8%), a wider cell (where the site was the same) by 0.009 eV (0.7%), and more held layers by 0.03 eV (2.3%), where the percentages are of those energies' mean size.", "method": "Plane-wave PAW DFT in our DFT code. rev-vdW-DF2 made the structures and vibrations, from starts that learned potentials proposed, and r²SCAN+rVV10, optB88-vdW and RPBE are single points on those structures. optB88-vdW is close kin to rev-vdW-DF2, so their agreement shows little. RPBE has no dispersion, so it binds large fragments too weakly, to the slab and to each other. A star marks what is adsorbed. Energies are electronic, with no zero-point energy unless they say so. PET-MAD ran with D3 dispersion. The slab is Ni42Si48, with its lowest 51 atoms held, in a cell of 1.16 nm² by 27.5 Å, with a dipole correction. Its k-mesh is 2×2 shifted for structures and 3×3 shifted for energies, which are extrapolated from a Gaussian smearing of 0.2 eV. Each energy had a search for lower electronic states. rev-vdW-DF2's also tested for a magnet, and the other methods have spin only where it found one. In a bond or a structure the slab's atoms are marked (s) and the layer's (l), and z is from the slab's highest atom under the layer alone. Atoms count as bonded within 1.22 times the sum of their covalent radii plus 0.1 Å, and hollows of different stacking aren't told apart. Wavenumbers are with the slab held still, so by the reduced mass the stretch of a bond to one of its atoms is too low, by up to about half where that atom is much the lighter. The layer is held still too, so the stretch of a heavy atom's bond to one of its light atoms can be several times too low. The layer serves as the surface. Its atoms stay near their places in the lowest arrangement found in which all touch the slab, and none of the slab's moves by over about 1.8 Å. Each energy is taken against that layer alone. Whatever the equation names is added to the whole layer. Whether such a layer would form, or last at a process's temperature, isn't tested here. Each reactant and product is at its lowest found, in a cell of its own with the whole layer. But Si2Cl6* was sought by landing the free molecule, so a lower form may lie behind a barrier. A path may pass through such a form, and the values still count from the given one.", "the_layer_alone_in_rev-vdW-DF2": {"copies_by_their_bonds": {"Si to 2 Ni and 3 Si": 3}}, "search": "The learned potential PET-MAD began 36 scans and 80 guesses with the bonds half made, and refined the lowest. DFT tried 1 of its lowest paths, and a lower one may exist. Moves between sites are taken to be faster than the step.", "known_errors": ["Against 15 barriers of small molecules on Ru, Rh, Ir and NiAl, derived from measurements (three are those of functionals that match molecular beams, one of them RPBE), the mean absolute error was 0.41 eV (46% of the mean size) in rev-vdW-DF2, 0.50 (55%) in r²SCAN+rVV10, 0.35 (39%) in optB88-vdW and 0.16 (18%) in RPBE. On average rev-vdW-DF2 put the 7 from the gas 0.56 eV (77%) too low, the 5 splittings on the surface 0.29 eV (31%) too low and the 3 recombinations 0.28 eV (22%) too high. In rev-vdW-DF2, 29 differences between them of over 0.2 eV (0.87 on average) were 58% off, and 86% had the right sign. So rev-vdW-DF2 missed our pass mark (0.2 eV and 25%, with differences under 50% off and 85% right in sign). RPBE met it. Trends between faces are barely tested. No measured case had a halogen, a precursor or a large ligand, or was on Mo or a silicide.", "That check is of clean faces. Among spectators only two values were checked, water's binding among O on Ru and CO's barrier to burning among O on Rh (with 0.44 of a layer, against the measured 0.5), and the mean absolute error was 0.18 eV (20% of the mean size) in rev-vdW-DF2, 0.33 (37%) in r²SCAN+rVV10, 0.18 (21%) in optB88-vdW and 0.27 (30%) in RPBE. These are too few for a pass.", "A lower arrangement may exist. A fragment that is no step's reactant has seldom had such a start.", "Of 161 random states and tops on covered faces, a search twice as long from another seed found one lower by over 0.1 eV for 29 (18%), by 1.12 eV at most, and only a higher one for 25. It found one for 1 of the 2 that had none.", "In 14 random cases with no spin in the narrower cells, VASP's r²SCAN+rVV10 gave the saddles' heights over their two ends within 0.008 eV of this program's on average (1.0% of their mean size), and 0.04 eV at worst."], "outcome": "On the lowest proposed path DFT couldn't converge this step's saddle, so the barrier is only an estimate, which may be too high or too low. The top is no stationary point: DFT relaxed it with its reacting coordinates held where PET-MAD's path was highest, and with springs on any other bond within the adsorbate that was about to part. ", "in_rev-vdW-DF2": {"apart": {"Si2Cl6*": "no bond to the slab"}, "at_the_top": {"bonds_to_the_slab_Å": {"Si5–Si(l)": [2.46], "Cl8–Ni(s)": [2.47]}, "own_bonds_Å": {"Cl1–Si2": 2.12, "Si2–Cl3": 2.07, "Si2–Cl4": 2.12, "Si5–Cl6": 2.08, "Si5–Cl7": 2.09, "Si5–Cl8": 2.27}, "bader_charge_e": -0.57, "bader_charges_e": {"Cl1": -0.73, "Si2": 1.85, "Cl3": -0.71, "Cl4": -0.73, "Si5": 1.8, "Cl6": -0.73, "Cl7": -0.7}, "work_function_eV": {"the_layer_alone": 4.85, "with_it": 5.77}, "wavenumbers_cm-1": "84i 15 26 27 34 41 47 60 66 88 113 122 135 153 164 198 210 243 252 378 465 480 509 527"}}, "notes": ["Si2Cl6* is taken as it lands from the gas, with no full bond from its Si to the slab. A form with one may be much lower, and may be the one in which it lands on another face.", "The clean face's top is no saddle.", "The two faces' tops are bound in unlike ways, so their difference includes a change of path.", "In RPBE the reactant lies above the free molecule at this structure, so barriers and rates from that state mean little there."], "run_times": ["a search for a fragment's layers with the learned potential PET-MAD (111 atoms): 1,681 s on 16 vCPUs (AMD EPYC).", "anneals by molecular dynamics, and relaxations with a learned potential, and not DFT (93 atoms): 109 s on one shared H100.", "relaxations with a learned potential, and not DFT (93 atoms): 1 s on one shared H100.", "rev-vdW-DF2 relaxation of a slab in our DFT code, 2 runs (93 atoms): 56 to 58 s each on 16 vCPUs (AMD EPYC).", "rev-vdW-DF2 single point on a slab in our DFT code, with a search for lower electronic states, 4 runs (93 to 101 atoms): 30 to 577 s each on 16 vCPUs (AMD EPYC).", "a search for a fragment's poses with the learned potential PET-MAD (101 atoms): 1,046 s on 16 vCPUs (Intel Xeon).", "a search for a step's saddles with the learned potential PET-MAD (101 atoms): 4,478 s on 16 vCPUs (Intel Xeon).", "rev-vdW-DF2 search for a saddle and its ends in our DFT code, with the learned potential PET-MAD choosing the steps (101 atoms): 4,620 s on 16 vCPUs (Intel Xeon).", "r²SCAN+rVV10 single point on a slab in our DFT code, with a search for lower electronic states, 2 runs (93 to 101 atoms): 171 to 434 s each on 16 vCPUs (AMD EPYC, Intel Xeon).", "optB88-vdW single point on a slab in our DFT code, with a search for lower electronic states, 2 runs (93 to 101 atoms): 59 s each on 16 vCPUs (AMD EPYC).", "RPBE single point on a slab in our DFT code, with a search for lower electronic states, 2 runs (93 to 101 atoms): 44 to 54 s each on 16 vCPUs (AMD EPYC).", "rev-vdW-DF2 force constants of an adsorbate by finite differences in our DFT code, 2 runs (101 atoms): 543 to 652 s each on 16 vCPUs (Intel Xeon)."]}